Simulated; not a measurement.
{"film": "amorphous SiO₂", "guest": "Cs", "method": "Plane-wave PAW DFT in our DFT code, at Γ, in fixed periodic cells with one added atom of the guest. Many starts were proposed by a learned potential, and r²SCAN found every structure here, with a cutoff of 330 eV, coarse grids and a held total spin. Energies are single points at those structures, with a free spin and the program's search for lower electronic states, in r²SCAN, r²SCAN+rVV10 and PBEsol at 570 eV, and in HSE06 and DD-PBE0 at 510 eV. (The cutoffs are smooth, and the program's warnings quote their upper ends, 10% higher.) Another method may prefer another site, spin or path than r²SCAN's. DD-PBE0 is PBE0 with 1/ε∞ of exact exchange, here 0.47. A full shell with a wide gap was tested for a magnetic state only in r²SCAN. There is no spin–orbit coupling, and no thermal or zero-point term. A cell's highest filled and lowest empty Kohn–Sham levels are given where they lie at the guest, shifted for its images, which can put them outside the gap.", "cells": "The film is modelled by 6 periodic cells, with no surface, which were chosen from 12 for a low energy, a wide gap and few dangling bonds. First the learned potential PET-MAD-S 1.6 quenched them from the melt at a median rate of about 80 K/ps, with springs to keep hot anions from pairing. r²SCAN, in an earlier build of our DFT code, then aged each by keeping whichever of over 100 local disturbances lowered it, and r²SCAN+rVV10 relaxed it to zero stress. This record uses 4 of them.", "check_against_measurements": "We found no measured energy of solution or charge level to check these against. Ten ions' bonds in silica, two silicate glasses and As₂Se₃ were a mean of 3.7% from those in X-ray absorption, and mostly too long, which missed our mark of 3%. The measured ions have compensating charges nearby, which these lack, and six are in a glass of another composition.", "known_errors": "Cells scatter by a median 0.14 eV, and in 10 trials another seed's first search moved the stablest energy by a mean of 0.15 eV (each about 6% of a typical one), and at worst by 0.65 eV. In cells four times as large, 9 energies at charge +1 moved by a mean of 0.02 eV (about 1%), 16 at +2 by 0.10 eV (2%), and 10 at higher charges by 0.25 eV (5%), and at worst by 0.53 eV. About a tenth of charged sites have a potential that is centred away from the guest, and can be further off. VASP's r²SCAN, at the same structures, differed from 21 energies of solution by a mean of 0.04 eV (1.5%). A search twice as hard found a site over 0.1 eV lower for 16 of 81 charges, and ended that much higher for 3. Real films have rarer and deeper sites, and other defects, than a few small cells do, and their density may differ.", "film_alone": {"atoms_in_a_cell": {"O": 72, "Si": 36}, "density_g_per_cm3": 2.24, "r²SCAN_permittivity_at_Γ_as_a_median_of_three_cells": {"static": 3.82, "optical": 2.14}, "gap_at_Γ_eV": {"r²SCAN": 6.39, "r²SCAN+rVV10": 6.27, "PBEsol": 5.66, "HSE06": 7.5, "DD-PBE0": 10.58}}, "definitions": "An energy of solution is that of moving one atom from its own crystal (bcc Cs, relaxed in each semilocal method on a dense mesh), or from the vacuum, to the lowest site found in a cell. Any electrons go to or from the middle of that method's gap. A real contact sets another Fermi level, and each eV higher adds the charge × 1 eV, so a negative energy needn't mean that the metal dissolves. A charge is the whole cell's, and needn't be the guest's oxidation state. Its images are corrected by Kumagai and Oba's scheme. Charges from 0 to +1 were tried. A learned potential relaxed over 100 starts in a cell, in its voids and its bonds, and at each charge r²SCAN relaxed the lowest few and some others. In cell 4 r²SCAN also started from low sites found there for Sr. The guest replaces no atom, so a slow reaction with the film could end lower. A charge has values only if r²SCAN leaves no loose electron, hole or spin in the film in at least half of the cells, though the film's own bonds may take up or give a pair of electrons. A level under 0 or over the gap lies in a band. Two of the film's atoms count as bonded up to 0.33 Å over their covalent radii's sum, unless both are Si, Ge, B or P and they share two or more N, O or C neighbours. A bond is listed as broken or made only if their distance also changes by over 0.5 Å, and a metal's contacts with metals, Si or Ge aren't listed.", "stablest_charge_at_mid-gap": {"r²SCAN": "+1", "r²SCAN+rVV10": "+1", "PBEsol": "+1", "HSE06": "+1", "DD-PBE0": "+1"}, "its_mean_energy_of_solution_eV": {"from_its_crystal": {"r²SCAN": -2.66, "r²SCAN+rVV10": -2.96, "PBEsol": -2.39}, "from_the_free_atom": {"r²SCAN": -3.34, "r²SCAN+rVV10": -3.73, "PBEsol": -3.17, "HSE06": -3.35, "DD-PBE0": -3.8}}, "references'_moments_μB": {"the_free_atom": 1.0}, "methods_agree_on": {"the_sign_from_its_crystal": true, "the_sign_from_the_free_atom": true}, "by_charge": {"+1": {"mean_from_its_crystal_eV": {"r²SCAN": -2.66, "r²SCAN+rVV10": -2.96, "PBEsol": -2.39}, "mean_from_the_free_atom_eV": {"r²SCAN": -3.34, "r²SCAN+rVV10": -3.73, "PBEsol": -3.17, "HSE06": -3.35, "DD-PBE0": -3.8}, "r²SCAN_lowest_sites": {"cell 1": {"from_its_crystal_eV": -2.69, "charge_correction_in_that_eV": 0.51, "film's_bonds_changed": "none", "neighbours_Å": "O 3.07, O 3.09, O 3.25, O 3.31, O 3.51, O 3.54", "guest's_Bader_charge_e": 0.94, "cell's_moment_μB": 0, "atoms_within_3.6_Å_of_the_guest_xyz": "O -2.69 -0.57 -1.35; O 2.22 2.09 -0.52; O 2.11 1.54 1.93; O 0.21 -2.69 1.91; O -2.54 1.07 2.18; O 0.28 -3.49 -0.55"}, "cell 2": {"from_its_crystal_eV": -2.6, "charge_correction_in_that_eV": 0.53, "film's_bonds_changed": "none", "neighbours_Å": "O 3.34, O 3.41, O 3.44, O 3.44, O 3.53, O 3.60", "guest's_Bader_charge_e": 0.95, "cell's_moment_μB": 0, "atoms_within_3.6_Å_of_the_guest_xyz": "O -2.65 2.02 -0.16; O -0.51 -2.63 -2.10; O -1.73 -1.90 2.28; O 1.15 -0.77 -3.15; O -0.56 3.49 -0.04"}, "cell 3": {"from_its_crystal_eV": -2.71, "charge_correction_in_that_eV": 0.5, "film's_bonds_changed": "none", "neighbours_Å": "O 3.27, O 3.29, O 3.32, O 3.41, O 3.46, O 3.54, O 3.54, O 3.58, O 3.65, O 3.69", "guest's_Bader_charge_e": 0.94, "cell's_moment_μB": 0, "atoms_within_3.6_Å_of_the_guest_xyz": "O -1.36 1.10 -2.77; O 2.33 2.12 -0.96; O 1.09 -0.40 3.11; O -2.00 -0.05 2.76; O 2.64 -1.65 1.52; O 3.48 -0.14 -0.60; O 0.43 -2.78 2.15; O -2.29 -1.40 -2.38"}, "cell 4": {"from_its_crystal_eV": -2.65, "charge_correction_in_that_eV": 0.52, "film's_bonds_changed": "none", "neighbours_Å": "O 3.26, O 3.35, O 3.37, O 3.40, O 3.50, O 3.52, O 3.53, O 3.65", "guest's_Bader_charge_e": 0.95, "cell's_moment_μB": 0, "atoms_within_3.6_Å_of_the_guest_xyz": "O -1.12 1.33 -2.75; O -3.33 -0.19 0.33; O 1.59 2.97 -0.04; O 3.28 0.86 -0.18; O -0.16 -1.00 -3.34; O -2.41 -2.51 -0.53; O -2.27 -1.81 2.00"}}}}, "charges_with_no_value": {"0": "In r²SCAN an electron lies in the film, away from the guest, in most or all of the cells."}, "run_times": ["the guest's starting places, by geometry alone, 4 runs: 10 to 11 s each on 4 vCPUs (AMD EPYC).", "relaxations with a learned potential, and not DFT, 16 runs (109 atoms): 4 to 60 s each on one shared H100.", "relaxations at each charge, in r²SCAN at the searches' cutoff, in our DFT code, 4 runs (109 atoms): 26 to 35 s each on one H200.", "single points in r²SCAN, then r²SCAN+rVV10, then PBEsol, with the search for lower states, in our DFT code, 8 runs (108 to 109 atoms): 39 to 55 s each on 8 vCPUs (AMD EPYC).", "single points in HSE06, then DD-PBE0, with the search for lower states, in our DFT code, 8 runs (108 to 109 atoms): 13 to 18 s each on one H200.", "relaxations of the film with the guest taken out, in r²SCAN at the searches' cutoff, in our DFT code, 4 runs (108 atoms): 33 to 45 s each on 4 vCPUs (AMD EPYC).", "relaxations at each charge, in r²SCAN at the searches' cutoff, in our DFT code (109 atoms): 157 s on 4 vCPUs (AMD EPYC 9755).", "the free atom in r²SCAN, in our DFT code (1 atoms): 30 s on 8 vCPUs (AMD EPYC).", "the free atom in r²SCAN+rVV10, in our DFT code (1 atoms): 37 s on 8 vCPUs (AMD EPYC).", "the free atom in PBEsol, in our DFT code (1 atoms): 22 s on 8 vCPUs (AMD EPYC).", "the free atom in HSE06, in our DFT code (1 atoms): 32 s on 8 vCPUs (AMD EPYC).", "the free atom in DD-PBE0, in our DFT code (1 atoms): 45 s on 8 vCPUs (AMD EPYC).", "the guest's own crystal, relaxed in r²SCAN, in our DFT code (1 atoms): 26 s on 8 vCPUs (AMD EPYC).", "the guest's own crystal, relaxed in r²SCAN+rVV10, in our DFT code (1 atoms): 19 s on 8 vCPUs (AMD EPYC).", "the guest's own crystal, relaxed in PBEsol, in our DFT code (1 atoms): 12 s on 8 vCPUs (AMD EPYC)."]}